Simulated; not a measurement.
{"formula": "TlPdIO6", "space_group": "P312", "property": "band gap", "method": {"name": "HSE06, without phonons or spin–orbit coupling, but for the values that name the coupling", "program": "dft", "known_error": "We have no test on such crystals, and in our tests on nine compounds of Pd, Pt or Ir without moments, none an oxide, fluoride or chloride, HSE06 missed the measured gap by 0.3 eV on average, either way."}, "notes": ["HSE06's band edges were sought on its k-mesh, at points where the ground state's bands lie at or near their edges, and where its own levels pointed to a narrower gap. So a place that symmetry doesn't fix is usually taken from those bands, and is only rough.", "The change that spin–orbit coupling makes to the gap is from HSE06 made self-consistent with it.", "In our tests on five halides of Tl or Pb, HSE06's gap with the coupling was 0.4 to 1.0 eV narrower than the measured one.", "Coordinates of k are in the reciprocal axes of the conventional cell."], "values": {"band_gap_eV": 2.24, "gap_type": "indirect", "valence_top_at": "A", "conduction_bottom_at": "near k = (0.66, −0.33, 0.41)", "least_direct_gap_eV": 2.68, "least_direct_gap_at": "near k = (0.67, −0.33, 0.33)", "band_gap_with_spin_orbit_eV": 2.2, "least_direct_gap_with_spin_orbit_eV": 2.64}, "structure": {"cell": {"a": 5.158, "c": 6.268}, "sites": [["Tl", "1a", 0, 0, 0], ["Pd", "1d", "1/3", "2/3", 0.5], ["I", "1f", "2/3", "1/3", 0.5], ["O", "6l", 0.3777, 0.0148, 0.6714]], "relaxed_in": "r²SCAN", "starting_structure": "a calculated one from the Alexandria database"}, "ground_state": {"method": "r²SCAN", "program": "dft", "energy_above_hull_meV_per_atom": 61, "band_gap_eV": 1.6, "band_gap_with_spin_orbit_eV": 1.57, "magnetic_order": "none"}, "run_times": {"this_property": ["HSE06 single point with band energies, 2 runs (9 atoms): 22 s (24 k-points, bands at 2 k-points) and 31 s (81 k-points, bands at 6 k-points) on 16 vCPUs (Intel Xeon).", "HSE06+SOC single point with band energies (9 atoms, 24 k-points, bands at 2 k-points): 3.9 min on 16 vCPUs (Intel Xeon).", "Together these used 76 vCPU-minutes."]}}